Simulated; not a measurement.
{"formula": "Rb5SbO4Cl2", "space_group": "Amm2", "property": "Mössbauer parameters", "of": {"nucleus": "121Sb"}, "method": {"name": "r²SCAN+rVV10", "program": "dft", "known_error": "In our tests its isomer shifts missed 16 measured ones by 0.5 mm/s on average, and its quadrupole couplings missed 83 measured ones of various elements, three of them Sb's, by 10% in the median."}, "notes": ["The parameters are for atoms at rest. Velocities are for the γ ray of 37.13 keV. The coupling is eQVzz, for the ground level's tabulated quadrupole moment Q of −543 mb (Stone, IAEA, INDC(NDS)-0833, 2021).", "The isomer shift is against InSb, from the density at the nucleus by a straight line that is fitted to the measured shifts of 16 sites. In our tests that line put InSb itself at +0.47 mm/s, and not at zero. How well it ranks similar crystals hasn't been tested.", "Spin–orbit coupling is left out, which can move the gradients at and beside Sb. In our tests it moved some heavy elements' by next to nothing, and Bi's in Bi₂Se₃ by over half.", "The remaining notes are on the crystal's structure and ground state.", "The gap in r²SCAN+rVV10 is typically 20 to 30% too narrow, by our tests."], "values": {"sites": {"Sb": {"isomer_shift_mm_per_s": 6.1, "quadrupole_coupling_mm_per_s": 1.07, "Vzz_1e21_V_per_m2": -2.44, "asymmetry": 0.37, "Vzz_axis": "along c"}}}, "structure": {"cell": {"a": 8.717, "b": 10.41, "c": 6.778}, "sites": [["Rb", "2a", 0, 0, 0], ["Rb", "8f", 0.2922, 0.1786, 0.3806], ["Sb", "2b", 0.5, 0, 0.887], ["O", "4c", 0.326, 0, 0.0539], ["O", "4e", 0.5, 0.1453, 0.7187], ["Cl", "4d", 0, 0.1955, 0.6488]], "relaxed_in": "r²SCAN+rVV10", "starting_structure": "a calculated one from the Alexandria database"}, "ground_state": {"method": "r²SCAN+rVV10", "program": "dft", "energy_above_hull_meV_per_atom": 48, "magnetic_order": "none"}, "notes_on_the_results": {"notes": ["By Löwdin's projections, Sb's valence shell holds 1.05 s and 1.92 p electrons, of which the p orbital along the axis of Vzz holds 0.63 electrons, and the two across it 0.64 each on average. These counts move charge from anions to cations, so they compare only between sites with like neighbours, and to about 0.03 electron. In our tests an imbalance of under 0.2 electron followed the gradient poorly. In a few test crystals an s electron was worth about −19 mm/s of shift, and a p electron +1."]}, "run_times": {"this_property": ["r²SCAN+rVV10 single point with electric field gradients (12 atoms, 144 k-points): 65 s on 4 vCPUs (Intel Xeon).", "r²SCAN+rVV10 single point (12 atoms, 144 k-points): 79 s on 4 vCPUs (Intel Xeon).", "Together these used 9.6 vCPU-minutes."]}}